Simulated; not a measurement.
{"formula": "HgTe", "space_group": "F-43m", "property": "the optical frequencies, with the atoms that move in each", "method": {"name": "lattice dynamics at Γ, starting from the crystal as relaxed in r²SCAN", "program": "our DFT code", "run_in": "r²SCAN", "as_run": ["Our DFT code calculated the vibrations at Γ by perturbation theory in r²SCAN, for the relaxed crystal."], "in_general": "The harmonic frequencies at the zone centre of the primitive cell are calculated in the ground state's own method and magnetic order, for a metal or an insulator. They leave out the longitudinal shift, anharmonicity and the rest of the zone, so they can't show that a crystal is stable. Against 15 or more crystals' measurements, r²SCAN's and HSE06's highest frequency was typically 2 or 3% off, more if soft. Our DFT code gives the force constants, or VASP the forces on displaced atoms, from which our own scripts take them. The scripts impose the crystal's symmetry and the acoustic sum rule, and find the modes."}, "notes": ["Our DFT code calculated the vibrations at Γ by perturbation theory in r²SCAN, for the relaxed crystal."], "values": {"lowest_optical_vibration_at_Γ_in_cm⁻¹": 101, "highest_vibration_at_Γ_without_the_longitudinal_shift_in_cm⁻¹": 101}, "structure": {"cell": {"a": 6.573}, "sites": [["Hg", "4a", 0, 0, 0], ["Te", "4c", 0.25, 0.25, 0.25]], "relaxed_in": "r²SCAN", "starting_structure": "a measured one from the Crystallography Open Database"}, "notes_on_the_results": {"notes": ["Optical vibrations at Γ in cm⁻¹: 101 (×3). Its kinetic energy is 61% Te and 39% Hg.", "Each element's frequency in cm⁻¹, if one of its atoms moved in every primitive cell, all in step, with the other atoms held, as a root mean square over sites and directions: Hg 63 and Te 79. The root mean square of all the frequencies at Γ, with the three acoustic ones as zero, is 71 cm⁻¹."]}, "run_times": {"this_calculation": ["Our DFT code, r²SCAN DFPT Γ-point phonons with their ground state (2 atoms, 14×14×14 k-mesh): 1.7 min on 16 vCPUs (Intel Xeon)."]}}